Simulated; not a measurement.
{"formula": "AgWSbO6", "space_group": "P-31c", "property": "electronic permittivity and Born charges", "method": {"name": "HSE06 perturbation theory, with the ions held, on the structure from r²SCAN", "program": "dft", "known_error": "In our tests of HSE06 on 19 crystals without moments, the electronic permittivity was typically 2% from the measured one, and at worst 35% too low."}, "notes": ["The indices and the reflectance, at normal incidence, hold well below the gap and above the vibrations, and the polarisability is by Clausius and Mossotti's relation. A single permittivity is a mean over directions, and the single index and the reflectance follow from the mean electronic permittivity. The principal indices are listed lowest first, and the birefringence is their spread.", "Tensors have x along a and y in the plane of a and b, and a Born tensor is that of the atom at its site's listed position, with a row for each direction of the field.", "The structure's stability wasn't tested in HSE06.", "The values leave out spin–orbit coupling.", "The remaining notes are on the crystal's structure and ground state.", "r²SCAN puts Cu's and Ag's filled d levels too high, so such a compound's gap is typically 0.8 to 1.5 eV too narrow, and can close."], "caution": "Some of these results are doubtful; see the notes after them.", "values": {"electronic_permittivity": 4.41, "refractive_index": 2.1, "principal_refractive_indices": [1.886, 2.2, 2.2], "birefringence": 0.314, "reflectance_below_the_gap": 0.126, "electronic_polarisability_Å3_per_formula_unit": 15.4, "electronic_permittivity_tensor": [[4.84, 0, 0], [0, 4.84, 0], [0, 0, 3.56]], "born_charges_e": [{"site": "Ag", "mean": 1.47, "tensor": [[1.42, 0.06, 0], [-0.06, 1.42, 0], [0, 0, 1.58]]}, {"site": "W", "mean": 6.95, "tensor": [[7.98, 0, 0], [0, 7.98, 0], [0, 0, 4.89]]}, {"site": "Sb", "mean": 4.73, "tensor": [[5.97, 0, 0], [0, 5.97, 0], [0, 0, 2.23]]}, {"site": "O", "mean": -2.19, "tensor": [[-2.66, -1.07, -0.29], [-1.28, -2.46, -0.67], [-0.24, -0.68, -1.45]]}]}, "structure": {"cell": {"a": 5.274, "c": 10.08}, "sites": [["Ag", "2b", 0, 0, 0], ["W", "2c", "1/3", "2/3", 0.25], ["Sb", "2d", "2/3", "1/3", 0.25], ["O", "12i", 0.0087, 0.3894, 0.1432]], "relaxed_in": "r²SCAN", "starting_structure": "a calculated one from the Alexandria database"}, "ground_state": {"method": "r²SCAN", "program": "dft", "energy_above_hull_meV_per_atom": 109, "magnetic_order": "none"}, "notes_on_the_results": {"notes": ["Where the gap without exact exchange is narrow or closed, as it is here, HSE06's electronic permittivity can be far off."]}, "run_times": {"this_property": ["HSE06 single point (18 atoms, 48 k-points): 34 s on 16 vCPUs (Intel Xeon).", "HSE06 DFPT permittivity and Born charges with their ground state (18 atoms, 48 k-points, further k-points of its own for the field's response): 3.6 min on 32 vCPUs (Intel Xeon).", "Together these used 2.1 vCPU-hours."]}}